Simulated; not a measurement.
{"formula": "CuBC4N4", "space_group": "P-43m", "property": "electronic permittivity and Born charges", "method": {"name": "HSE06 perturbation theory, with the ions held, on the structure from r²SCAN", "program": "dft", "known_error": "In our tests of HSE06 on 19 crystals without moments, the electronic permittivity was typically 2% from the measured one, and at worst 35% too low."}, "notes": ["The indices and the reflectance, at normal incidence, hold well below the gap and above the vibrations, and the polarisability is by Clausius and Mossotti's relation.", "Tensors have x along a and y in the plane of a and b, and a Born tensor is that of the atom at its site's listed position, with a row for each direction of the field.", "The structure's stability wasn't tested in HSE06.", "The remaining notes are on the crystal's structure and ground state.", "The gap in r²SCAN is typically 20 to 30% too narrow, by our tests."], "structure": {"cell": {"a": 5.385}, "sites": [["Cu", "1a", 0, 0, 0], ["B", "1b", 0.5, 0.5, 0.5], ["C", "4e", 0.3303, 0.3303, 0.3303], ["N", "4e", 0.2067, 0.2067, 0.2067]], "relaxed_in": "r²SCAN", "starting_structure": "a measured one from the Crystallography Open Database"}, "values": {"electronic_permittivity": 2.79, "refractive_index": 1.67, "principal_refractive_indices": [1.672, 1.672, 1.672], "birefringence": 0.0, "reflectance_below_the_gap": 0.063, "electronic_polarisability_Å3_per_formula_unit": 14.0, "electronic_permittivity_tensor": [[2.79, 0, 0], [0, 2.79, 0], [0, 0, 2.79]], "born_charges_e": [{"site": "Cu", "mean": 0.16}, {"site": "B", "mean": 1.37}, {"site": "C", "mean": -0.33, "tensor": [[-0.33, -0.23, -0.23], [-0.23, -0.33, -0.23], [-0.23, -0.23, -0.33]]}, {"site": "N", "mean": -0.05, "tensor": [[-0.05, 0.22, 0.22], [0.22, -0.05, 0.22], [0.22, 0.22, -0.05]]}]}, "ground_state": {"method": "r²SCAN", "program": "dft", "energy_above_hull_meV_per_atom": 492, "magnetic_order": "none"}, "run_times": {"this_property": ["HSE06 single point (10 atoms, 3×3×3 k-mesh): 8 s on 16 vCPUs (AMD EPYC).", "HSE06 DFPT permittivity and Born charges with their ground state (10 atoms, 3×3×3 k-mesh, 4×4×4 k-mesh for the field's response in a reduced basis, 8×8×8 k-mesh for the sum of the electric susceptibility, 3×3×3 k-mesh for the exact exchange in that response): 3.8 min on 16 vCPUs (AMD EPYC).", "Together these used 63 vCPU-minutes."]}}